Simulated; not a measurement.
{"formula": "Sc5PdCu4", "space_group": "P4/mmm", "property": "Bader charges", "method": {"name": "r²SCAN, with Bader's analysis of the density", "program": "our DFT code", "known_error": "In our tests on over 100 crystals, our DFT code's and VASP's mean charges of an element differed by 0.01 e in the median, and by about 0.3 e at most, in perchlorates, where our DFT code's match a calculation with all the electrons."}, "notes": ["A Bader charge is not an oxidation state: in a salt it's usually smaller, and in an alloy it also counts how the atoms share the space.", "Our own script averages the atoms' charges, and gives any maximum of the density on a bond between two like atoms of a non-metal or metalloid to those atoms.", "Electrons between the atoms, as in an electride, count as an atom's unless the density has a maximum there."], "values": {"mean_charges_e": {"Sc": 1.51, "Pd": -1.64, "Cu": -1.48}, "mean_basin_volumes_Å3": {"Sc": 11.4, "Pd": 24.9, "Cu": 22.3}}, "structure": {"cell": {"a": 3.247, "c": 16.248}, "sites": [["Sc", "1a", 0, 0, 0], ["Sc", "2g", 0, 0, 0.1987], ["Sc", "2g", 0, 0, 0.397], ["Pd", "1d", 0.5, 0.5, 0.5], ["Cu", "2h", 0.5, 0.5, 0.0982], ["Cu", "2h", 0.5, 0.5, 0.2985]], "relaxed_in": "r²SCAN", "starting_structure": "a calculated one from the Alexandria database"}, "ground_state": {"method": "r²SCAN", "program": "our DFT code", "energy_above_hull_meV_per_atom": 2, "magnetic_order": "none"}, "run_times": {"this_property": ["Our DFT code, r²SCAN single point with Bader charges (10 atoms, 484 k-points): 19 s on 4 vCPUs (AMD EPYC)."]}}